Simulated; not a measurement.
{"formula": "CoRe2O8·4H2O", "space_group": "P-1", "property": "band gap and magnetic moments under pressure", "method": {"name": "r²SCAN+U+rVV10 (U = 2.3 eV on Co), from cells of slightly less and more volume with the shape and atoms relaxed, at 0 K", "program": "dft", "known_error": "In our tests of r²SCAN on nine mostly stiff crystals without moments, the gap's dE/d ln V was on average 1.0 eV from the measured one and its dE/dP 7 meV per GPa, though a soft crystal's error per GPa can be many times that, and those tests say nothing of a magnet's slopes."}, "notes": ["Its molecules, chains or layers are only weakly bound to one another, so the modulus, and any slope per GPa, is rough.", "The slopes leave out spin–orbit coupling, which can change them.", "The remaining notes are on the crystal's structure and ground state.", "In our tests on oxides, the gap in r²SCAN with a U missed measured ones by 0.5 eV on average, and was about as often too wide as too narrow.", "r²SCAN+U+rVV10 can choose the wrong magnetic order, or give one to a crystal that really has none."], "caution": "The crystal's structure or ground state is in some doubt; see the notes after the results.", "structure": {"cell": {"a": 6.842, "b": 6.263, "c": 6.992, "alpha": 65.76, "beta": 70.64, "gamma": 71.7}, "sites": [["Co", "1a", 0, 0, 0], ["Re", "2i", 0.4283, 0.6706, 0.709], ["O", "2i", 0.0215, 0.3389, 0.776], ["O", "2i", 0.1358, 0.0799, 0.1779], ["O", "2i", 0.2968, 0.8986, 0.814], ["O", "2i", 0.3053, 0.3158, 0.3866], ["O", "2i", 0.3251, 0.7148, 0.4985], ["O", "2i", 0.3946, 0.3994, 0.9079], ["H", "2i", 0.1294, 0.3347, 0.6442], ["H", "2i", 0.0988, 0.5356, 0.2677], ["H", "2i", 0.1988, -0.045, 0.2935], ["H", "2i", 0.2369, 0.1834, 0.0883]], "relaxed_in": "r²SCAN+U+rVV10 (U = 2.3 eV on Co)", "starting_structure": "a calculated one from the Materials Project"}, "values": {"gap_slope_with_pressure_meV_per_GPa": -105, "gap_slope_with_log_volume_eV": 2.02, "least_direct_gap_slope_with_log_volume_eV": 2.03, "log_moment_slope_with_log_volume": -0.02, "hydrostatic_bulk_modulus_GPa": 19.2}, "ground_state": {"method": "r²SCAN+U+rVV10", "program": "dft", "energy_above_hull_meV_per_atom": 0, "band_gap_eV": 3.16, "band_gap_with_spin_orbit_eV": 3.12, "magnetic_order": "ferromagnetic", "kind_of_order_is_decided_in_this_method": false}, "notes_on_the_results": {"notes": ["With 2% less and more volume (steps of 0.02 in ln V), and the shape and atoms relaxed, in the same magnetic order, the pressure changes by +0.41 and −0.36 GPa, which is a bulk modulus of 19.2 GPa. Each 1% of volume changes a by 0.08%, b by 0.71% and c by 0.37%, and the angles too.", "The r²SCAN+U+rVV10 gap changes by −40 meV when squeezed and by +40 meV when stretched, so dE/d ln V is 2.02 eV and dE/dP is −104.9 meV per GPa.", "The gap stays direct, so the least direct gap has nearly the same slope.", "The integral of the spin density's size, which is 0.13 μB per atom, changes by +0.03% when squeezed and by −0.03% when stretched, so d ln m/d ln V is −0.02. The net moment doesn't change.", "The remaining notes are on the crystal's structure and ground state.", "The magnetic order is undecided, since the lowest states are too close to rank with confidence."]}, "run_times": {"this_property": ["r²SCAN+U+rVV10 relaxation in a fixed cell, 11 runs (23 atoms, 150 k-points, spin-polarised): from 32 s (4 steps) to 3.1 min (6 steps) on 16 vCPUs, summing to 19 min.", "r²SCAN+U+rVV10 single point with band energies, 3 runs (23 atoms, 150 k-points, bands at 72 k-points, spin-polarised): 46 to 75 s each on 16 vCPUs (Intel Xeon), summing to 2.9 min.", "Together these used 5.9 vCPU-hours."]}}